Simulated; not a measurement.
{"formula": "LiSn2Br6", "space_group": "Pnnm", "property": "optical response and colour of a metal", "method": {"name": "r²SCAN+rVV10", "program": "dft", "known_error": "In our tests on 21 metals, its reflectance near 633 nm missed the measured one by 4 percentage points in the median, but by 19 to 28 in copper, TiN and AuAl₂, and in an earlier test by 38 in VN."}, "notes": ["The spectrum is that of independent particles, without local fields or spin–orbit coupling. The free electrons' damping isn't calculated, but taken as 0.1 eV. The transitions between bands are smeared by 0.1 eV, and their lifetimes, which would smooth peaks and dips, are left out.", "A reflectance is a flat surface's at normal incidence, and the colour is that of its mirror reflection in daylight. They and ε are means over polarisations. The film is free-standing and has that mean ε, and the sunlight is AM1.5G. The sphere is far smaller than the wavelength, and a value for a range is a mean over photon energy.", "The lowest plasmon is taken as the first energy at which ε₁ rises through zero with an ε₂ under 2, or under 5 if that zero is sharp. The strongest peak of energy loss can lie far higher."], "caution": "The crystal's structure or ground state is in some doubt; see the notes after the results.", "structure": {"cell": {"a": 6.575, "b": 7.054, "c": 11.873}, "sites": [["Li", "2a", 0, 0, 0], ["Sn", "4f", 0, 0.5, 0.1731], ["Br", "4g", 0.2373, 0.3216, 0], ["Br", "8h", 0.243, 0.8283, 0.1619]], "relaxed_in": "r²SCAN+rVV10", "starting_structure": "a calculated one from the Alexandria database"}, "values": {"unscreened_plasma_energy_of_free_electrons_eV": 1.64, "least_unscreened_plasma_energy_over_polarisations_eV": 0.56, "polarisation_of_plasmon_and_onset": "along b", "lowest_plasmon_eV": 1.03, "interband_onset_eV": 0.38, "width_of_clear_window_above_plasmon_eV": 0.0, "reflectance_percent": {"450 nm": 19, "550 nm": 17, "633 nm": 15, "650 nm": 15}, "permittivity_at_633_nm": {"ε1": 5.2, "ε2": 0.56}, "interband_ε2": {"0.5 eV": 1.5, "0.75 eV": 2.3, "1 eV": 1.5, "1.25 eV": 0.61, "1.5 eV": 0.17, "2 eV": 0.55, "3 eV": 1.7, "5 eV": 4.2}, "colour_CIELAB": {"L*": 48, "a*": 0, "b*": -5, "C*": 5}, "sunlight_absorbed_by_an_opaque_piece_percent": 83, "daylight_through_a_10_nm_film_percent": 86, "width_of_hyperbolic_range_eV": 0.3, "absorption_of_a_small_sphere_in_water_um2_per_um3": {"400 to 700 nm": 2.6, "700 to 1350 nm": 2.8}, "mean_interband_ε2_from_800_to_2500_nm": 1.3}, "ground_state": {"method": "r²SCAN+rVV10", "program": "dft", "energy_above_hull_meV_per_atom": 72, "magnetic_order": "none"}, "notes_on_the_results": {"notes": ["The free electrons' plasma energy is 1.64 eV (1.9 along a, 2.0 along b and 0.6 along c). The plasmon is given for light polarised along b, where the crystal conducts best. With the transitions between bands, the lowest plasmon lies at 1.03 eV, where that polarisation's ε₁ rises through zero and ε₂, with the free electrons' part, is 1.4. By axis, the lowest plasmons are: 0.87 eV along a, 1.03 eV along b and none under 8 eV (a zero at 0.23 eV is too damped) along c.", "Up to 8 eV, the mean ε₂ of the transitions between bands has local peaks of 2.5 at 0.7 eV, 6.2 at 3.6 eV, 8.0 at 5.6 eV and 4.3 at 7.1 eV. For light polarised along b, the ε₂ of the transitions between bands first reaches 1 at 0.38 eV. It is over 1 at the plasmon, so no clear window, in which it would stay under 1, opens there.", "Between 0.5 and 5 eV, a small sphere of it in water absorbs with its most prominent peak at 3.84 eV, where its cross-section for each volume is 30 μm² per μm³ and ε is 1.7 + 4.4i for the polarisation that absorbs most. The sphere's plasmon needs ε₁ near −3.5 and a small ε₂.", "From 0.3 eV, the lowest energy that is looked at, to 0.60 eV the crystal is hyperbolic: ε₁ is negative for one polarisation and positive for another, and in both larger in size than ε₂. The loss matters least at 0.37 eV, where ε is −18 + 6.7i along a, −22 + 8.6i along b and 4.3 + 0.79i along c. Its upper end is set by the negative ε₁, and just beyond it ε is −3.1 + 3.2i along a.", "The remaining notes are on the crystal's structure and ground state.", "In our runs, under 1% of the halogen-rich crystals that began from a measured structure were metals without moments. So the real crystal may distort, split its valences or take moments, and have a gap, though HSE06 seldom opened one in such a metal's own structure."]}, "run_times": {"this_property": ["r²SCAN+rVV10 single point with independent-particle optics (18 atoms, 120 k-points, 60-point k-mesh for the optics, 222 bands, k·p interpolation between the k-points): 81 s on 16 vCPUs (Intel Xeon)."]}}